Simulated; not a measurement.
{"step": "Pt(CH3)(cod)* → Pt(cod)* + CH3*", "abbreviations": {"cod": "1,5-cyclooctadiene, C8H12"}, "face": "PtSi(011)", "about": "Part of a network of reactions for the thermal atomic layer deposition of PtSi on itself. The slab was cut from the crystal at rev-vdW-DF2's lattice (a = 5.657, b = 3.626, c = 5.967 Å), and is 8.2 Å thick, with its lowest 50% of atoms held and Si outermost. In rev-vdW-DF2 it had the lowest surface energy of 37 endings of 9 low-index faces that aren't polar, each in its smallest cell, at chemical potentials midway between those of the film's equilibria with its two neighbouring solids. In rev-vdW-DF2's tests of this slab with Cl, CO and an adatom, a finer k-mesh than the energies' moved an energy of adsorption by up to 0.02 eV (1.4%), and more held layers by 0.11 eV (9.7%), where the percentages are of those energies' mean size.", "method": "Plane-wave PAW DFT in our DFT code. rev-vdW-DF2 made the structures and vibrations, from starts that learned potentials proposed, and r²SCAN+rVV10, optB88-vdW and RPBE are single points on those structures. optB88-vdW is close kin to rev-vdW-DF2, so their agreement shows little, and RPBE has no dispersion, so it binds large fragments too weakly. A star marks what is adsorbed. Each fragment is alone in its cell on a clean face, where a film that grows is crowded and rough. Energies are electronic, with no zero-point energy unless they say so. The slab is Pt48Si48, with its lowest 48 atoms held, in a cell of 1.58 nm² by 27.5 Å, with a dipole correction. Its k-mesh is 2×2 shifted for structures and 2×2 shifted for energies, which are extrapolated from a Gaussian smearing of 0.2 eV. Each energy had a search for lower electronic states. rev-vdW-DF2's also tested for a magnet, and the other methods have spin only where it found one. Wavenumbers are with the slab held still, so by the reduced mass the stretch of a bond to one of its atoms is too low, by up to about half where that atom is much the lighter. Reactants and products are each at their lowest found, and apart, from runs that aren't among those timed here. Atoms count as bonded within 1.22 times the sum of their covalent radii plus 0.1 Å, and hollows of different stacking aren't told apart.", "search": "The learned potential PET-MAD began 18 scans and 40 guesses with the bonds half made, and refined the lowest, which it also tried at 24 other places. Another learned potential climbed from 32 copies of the lowest tops. DFT tried 4 of the lowest paths, and a lower one may exist. Moves between sites and conformers are taken to be faster than the step. One calculator jumped between all these structures, which is the likely cause of any warning on its trajectory's energy.", "known_errors": ["Against 15 barriers of small molecules on Ru, Rh, Ir and NiAl, derived from measurements (three are those of functionals that match molecular beams, one of them RPBE), the mean absolute error was 0.41 eV (46% of the mean size) in rev-vdW-DF2, 0.50 (55%) in r²SCAN+rVV10, 0.35 (39%) in optB88-vdW and 0.16 (18%) in RPBE. On average rev-vdW-DF2 put the 7 from the gas 0.56 eV (77%) too low, the 5 splittings on the surface 0.29 eV (31%) too low and the 3 recombinations 0.28 eV (22%) too high. In rev-vdW-DF2, 29 differences between them of over 0.2 eV (0.87 on average) were 58% off, and 86% had the right sign. So rev-vdW-DF2 missed our pass mark (0.2 eV and 25%, with differences under 50% off and 85% right in sign). RPBE met it. Trends between faces are barely tested. No measured case had a halogen, a precursor or a large ligand, or was on Mo or a silicide.", "In all 26 whole reactions that were checked against tabulated enthalpies (of metal halides, carbonyls and RuO₄), all four methods put the way from the gaseous precursor to the film too far uphill, by a mean 1.6 to 1.9 eV a molecule (47% to 57% of the mean size). Their spread doesn't show this error, and how it's shared among the steps is unknown.", "A random 162 steps were searched again on PET-MAD alone, about three times as hard and from another seed. In rev-vdW-DF2 its top was over 0.1 eV lower (about 14% of a typical barrier) in 24, and that much higher in 11. Only 10 of the lower ones were converged saddles that lead to the products, and those were at most 0.5 eV lower.", "As a test of the program alone, VASP made r²SCAN+rVV10 single points on the same structures for 1099 steps of smaller fragments without spin. Its barriers differed from our DFT code's by a mean 0.004 eV (0.6% of their mean size), and by at most 0.03."], "outcome": "The top is a saddle that was converged on DFT's forces, with a negative curvature along its mode. DFT relaxations from its two sides gave the structures before and after it. Those could stop at 0.05 eV/Å, so either may be a shelf and no true minimum.", "top_above_the_reactants_eV": {"rev-vdW-DF2": 0.36, "r²SCAN+rVV10": 0.34, "optB88-vdW": 0.41, "RPBE": 0.41, "range": "0.07 eV, 18% of their mean size (0.07 eV without RPBE)"}, "reaction_energy_eV": {"rev-vdW-DF2": -1.39, "r²SCAN+rVV10": -1.54, "optB88-vdW": -1.31, "RPBE": -1.76, "range": "0.45 eV, 30% of their mean size (0.23 eV without RPBE)", "signs": "agree"}, "rates": {"about": "By transition-state theory, at kT/h over the highest in free energy of the top and the two sides, with no tunnelling, diffusion or count of equivalent paths. Where two fragments meet, a constant is per site, and is to be multiplied by both coverages. The adsorbate's atoms vibrate harmonically on a rigid slab, with imaginary modes and those under 50 cm⁻¹ raised to that, which understates the entropy of what is loosely bound.", "°C": [200, 300, 400], "forward": {"rev-vdW-DF2_zero_point_change_to_the_top_eV": -0.03, "rev-vdW-DF2_prefactor_over_the_top_at_300_°C_per_s": "1.7e+12", "log10_rate_constant_per_s": {"rev-vdW-DF2": [8.8, 9.4, 9.8], "r²SCAN+rVV10": [8.9, 9.5, 9.9], "optB88-vdW": [8.3, 9.0, 9.5], "RPBE": [8.2, 8.9, 9.4], "range": [0.7, 0.6, 0.5], "range_without_RPBE": [0.6, 0.5, 0.4]}}, "backward": {"rev-vdW-DF2_zero_point_change_to_the_top_eV": -0.03, "rev-vdW-DF2_prefactor_over_the_top_at_300_°C_per_s": "1.8e+11", "log10_rate_constant_per_s": {"rev-vdW-DF2": [-7.0, -3.9, -1.6], "r²SCAN+rVV10": [-8.4, -5.0, -2.6], "optB88-vdW": [-6.7, -3.6, -1.4], "RPBE": [-11.6, -7.6, -4.8], "range": [4.9, 4.0, 3.4], "range_without_RPBE": [1.7, 1.4, 1.2]}}}, "in_rev-vdW-DF2": {"apart": {"Pt(CH3)(cod)*": "Pt to 1 Pt and 1 Si; C to 1 Si", "Pt(cod)*": "Pt to 2 Pt and 2 Si", "CH3*": "C to 1 Si"}, "along_the_path": {"before": {"eV_against_the_top_on_the_structures_mesh": -0.36, "parting_Pt1–C2_Å": 2.13, "bonded": "Pt to 1 Pt and 1 Si; C to 1 Si"}, "top": {"eV_against_the_top_on_the_structures_mesh": 0.0, "parting_Pt1–C2_Å": 2.4, "bonded": "Pt to 1 Pt and 1 Si; C to 1 Si (×2)"}, "after": {"eV_against_the_top_on_the_structures_mesh": -1.03, "parting_Pt1–C2_Å": 4.74, "bonded": "Pt to 3 Pt and 2 Si; C to 1 Si (×2)"}}, "at_the_top": {"bonds_to_the_slab_Å": {"Pt1–Si(s)": [2.4], "Pt1–Pt(s)": [2.79], "C2–Si(s)": [2.16], "C6–Si(s)": [1.94]}, "own_bonds_Å": {"Pt1–C2": 2.4, "Pt1–C8": 2.1, "C6–C8": 1.51, "C8–C10": 1.53, "C10–C13": 1.54, "Pt1–C16": 2.17, "C13–C16": 1.52, "Pt1–C18": 2.14, "C16–C18": 1.43, "C18–C20": 1.51, "C6–C23": 1.53, "C20–C23": 1.54}, "bader_charge_e": -0.79, "bader_charges_e": {"Pt1": 0.01, "C2": -0.45, "C6": -0.59, "C8": -0.01, "C10": 0.05, "C13": 0.06, "C16": -0.09, "C18": -0.08, "C20": 0.04, "C23": 0.04}, "work_function_eV": {"clean": 5.07, "with_it": 4.02}, "d_band_centre_of_the_bonded_atoms_when_clean_eV": -3.52, "largest_move_of_a_slab_atom_Å": 0.09, "wavenumbers_cm-1": "81i 38 71 80 107 137 150 167 196 211 226 255 297 326 342 354 377 458 476 545 618 624 652 684 725 759 787 820 842 852 863 940 957 966 989 1008 1054 1073 1080 1089 1140 1142 1172 1197 1205 1220 1253 1276 1306 1312 1326 1339 1350 1370 1392 1401 1425 1432 1434 1458 2853 2893 2902 2909 2920 2930 2936 2940 2956 2963 2972 2991 2995 3034 3045", "structure_Å": "Pt1 0.00 0.00 1.70; C2 0.36 2.34 2.09; H3 0.67 1.88 3.04; H4 1.21 2.95 1.76; H5 -0.52 2.96 2.27; C6 -2.81 -0.74 1.88; H7 -3.86 -0.40 1.99; C8 -1.94 0.37 2.41; H9 -2.23 1.32 1.93; C10 -1.84 0.55 3.93; H11 -1.48 1.57 4.13; H12 -2.86 0.49 4.35; C13 -0.88 -0.45 4.61; H14 -0.42 0.03 5.48; H15 -1.43 -1.32 5.01; C16 0.20 -0.93 3.65; H17 1.23 -0.80 3.99; C18 -0.04 -1.92 2.65; H19 0.85 -2.43 2.27; C20 -1.29 -2.76 2.52; H21 -1.24 -3.56 3.28; H22 -1.23 -3.27 1.54; C23 -2.67 -2.07 2.63; H24 -2.94 -1.91 3.68; H25 -3.42 -2.78 2.24; Pt(s) -0.30 -0.65 -0.99; Si(s) -0.07 1.75 0.06; Si(s) -2.55 -0.88 -0.04"}}, "run_times": ["a search for a fragment's poses with the learned potential PET-MAD (121 atoms): 934 s on 16 vCPUs (AMD EPYC).", "a search for a step's saddles with the learned potential PET-MAD (121 atoms): 1,847 s on 16 vCPUs (AMD EPYC).", "rev-vdW-DF2 search for a saddle and its ends in our DFT code, with the learned potential PET-MAD choosing the steps, 2 runs (121 atoms): 699 to 2,419 s each on 16 vCPUs (AMD EPYC, Intel Xeon).", "rev-vdW-DF2 relaxation of a slab in our DFT code (96 atoms): 43 s on 16 vCPUs (AMD EPYC).", "rev-vdW-DF2 single point on a slab in our DFT code, with a search for lower electronic states, 3 runs (96 to 121 atoms): 36 to 484 s each on 16 vCPUs (AMD EPYC, Intel Xeon).", "r²SCAN+rVV10 single point on a slab in our DFT code, with a search for lower electronic states, 2 runs (96 to 121 atoms): 139 to 238 s each on 16 vCPUs (AMD EPYC, Intel Xeon).", "optB88-vdW single point on a slab in our DFT code, with a search for lower electronic states, 2 runs (96 to 121 atoms): 39 to 61 s each on 16 vCPUs (AMD EPYC, Intel Xeon).", "RPBE single point on a slab in our DFT code, with a search for lower electronic states, 2 runs (96 to 121 atoms): 25 to 56 s each on 16 vCPUs (AMD EPYC, Intel Xeon).", "searches for saddles and their ends with a learned potential, and not DFT (121 atoms): 19 s on one shared H100.", "rev-vdW-DF2 force constants of an adsorbate by finite differences in our DFT code, 5 runs (121 atoms): 1,014 to 2,478 s each on 16 vCPUs (AMD EPYC, Intel Xeon)."]}